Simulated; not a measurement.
{"formula": "Sb3AsS6", "space_group": "Cmc2_1", "property": "electronic permittivity and Born charges", "method": {"name": "HSE06 perturbation theory, with the ions held, on the structure from r²SCAN+rVV10", "program": "dft", "known_error": "In our tests of HSE06 on 19 crystals without moments, the electronic permittivity was typically 2% from the measured one, and at worst 35% too low."}, "notes": ["The indices and the reflectance, at normal incidence, hold well below the gap and above the vibrations, and the polarisability is by Clausius and Mossotti's relation. A single permittivity is a mean over directions, and the single index and the reflectance follow from the mean electronic permittivity. The principal indices are listed lowest first, and the birefringence is their spread.", "Tensors have x along a and y in the plane of a and b, and a Born tensor is that of the atom at its site's listed position, with a row for each direction of the field. An element's sites are numbered in the structure's order.", "The structure's stability wasn't tested in HSE06.", "The values leave out spin–orbit coupling.", "The remaining notes are on the crystal's structure and ground state.", "The gap in r²SCAN+rVV10 is typically 20 to 30% too narrow, by our tests."], "caution": "The crystal's structure or ground state is in some doubt; see the notes after the results.", "structure": {"cell": {"a": 10.45, "b": 15.54, "c": 6.658}, "sites": [["Sb", "4a", 0, 0.1093, 0], ["Sb", "8b", 0.1907, 0.3799, 0.103], ["As", "4a", 0, 0.3273, 0.529], ["S", "4a", 0, 0.2544, 0.8337], ["S", "4a", 0, 0.4619, 0.2236], ["S", "8b", 0.1625, 0.2635, 0.3622], ["S", "8b", 0.17, 0.029, 0.8213]], "relaxed_in": "r²SCAN+rVV10", "starting_structure": "a calculated one from the Alexandria database"}, "values": {"electronic_permittivity": 7.68, "refractive_index": 2.77, "principal_refractive_indices": [2.728, 2.786, 2.797], "birefringence": 0.069, "reflectance_below_the_gap": 0.221, "electronic_polarisability_Å3_per_formula_unit": 44.5, "electronic_permittivity_tensor": [[7.82, 0, 0], [0, 7.76, 0], [0, 0, 7.44]], "born_charges_e": [{"site": "Sb1", "mean": 3.08, "tensor": [[4.11, 0, 0], [0, 3.53, -0.19], [0, -0.32, 1.6]]}, {"site": "Sb2", "mean": 3.43, "tensor": [[3.96, 0.66, -0.09], [1.13, 3.29, -0.05], [-0.47, 0.17, 3.02]]}, {"site": "As", "mean": 2.62, "tensor": [[2.54, 0, 0], [0, 1.35, -1.7], [0, -0.92, 3.99]]}, {"site": "S1", "mean": -2.38, "tensor": [[-1.49, 0, 0], [0, -2.86, 1.46], [0, 1.09, -2.8]]}, {"site": "S2", "mean": -2.35, "tensor": [[-3.63, 0, 0], [0, -1.75, 0.71], [0, 0.31, -1.67]]}, {"site": "S3", "mean": -1.7, "tensor": [[-1.54, 0.37, 0.6], [-0.2, -1.5, 0.98], [0.52, 0.39, -2.05]]}, {"site": "S4", "mean": -2.21, "tensor": [[-3.18, -0.01, 1.99], [-0.17, -1.92, 0.22], [0.33, 0.11, -1.54]]}]}, "ground_state": {"method": "r²SCAN+rVV10", "program": "dft", "energy_above_hull_meV_per_atom": 102, "magnetic_order": "none"}, "notes_on_the_results": {"notes": ["Light that passes straight through the layers has indices of 2.728 and 2.797, which differ by 0.069.", "The remaining notes are on the crystal's structure and ground state.", "The crystal's relaxation moved far from the starting structure.", "Another structure of this formula, one from the Materials Project in space group Pmc2_1, whose strongest bonds, judged by their lengths, form chains, lies 82 meV per atom below the crystal."]}, "run_times": {"this_property": ["HSE06 single point (20 atoms, 12 k-points): 31 s on 16 vCPUs (Intel Xeon).", "HSE06 DFPT permittivity and Born charges with their ground state (20 atoms, 12 k-points, further k-points of its own for the field's response): 2.8 min on 32 vCPUs (Intel Xeon).", "Together these used 98 vCPU-minutes."]}}